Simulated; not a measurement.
{"material": "amorphous SiO₂/largely crystalline HfO₂ with an oxide layer of 50% Gd and 50% Tm", "family": "dipole layers between amorphous silica and largely crystalline hafnia", "design": {"dopant": "Tm", "codopant": "Gd", "share": 50}, "added_cations_1e14_per_cm2": {"Gd": 3.63, "Tm": 3.63}, "method": "Learned potentials made this structure. NEP89 quenched the two films, and PET-MAD relaxed them, and then, with every mass set to 25 u, melted the middle of the stack at 5000 K, held it at 3200 K for 4.5 ps, cooled it to 1400 K in 9 ps and then to 100 K, and relaxed it. r²SCAN in VASP at 420 eV (PAW, Γ point, dipole correction) then relaxed it for up to 12 steps, towards 0.12 eV/Å. Atoms tagged 0 stayed where the potentials put them, and those tagged 2 moved as one body. A threshold shift is the vacuum step of a blank, which is the same stack with a layer of HfO₂, less this stack's. The learned potential is poor for open 4f shells, so it melted Y in place of Gd, and only the DFT relaxation tells the two apart. There Gd is trivalent, with its 4f electrons held in the core, so their levels are left out of the gap. The learned potential is poor for open 4f shells, so it melted Lu in place of Tm, and only the DFT relaxation tells the two apart. There Tm is trivalent, with its 4f electrons held in the core, so their levels are left out of the gap. Our DFT code has no PAW file of Eu, Gd or Yb with 4f in the core, so VASP calculated these cells. The undoped ones are our DFT code's.", "check_against_measurements": "This method missed its check: for six elements, differences between mean shifts were 0.32 V off, where 0.25 was allowed and predicting no change gives 0.44. That supports a large change's direction, and not its size. The other quantities are unchecked. Measured with Gd alone, in other stacks: about −0.35 V from a cap of unknown dose, though +0.11 V without the gate's silicon overlayer (Caraveo-Frescas et al., Applied Physics Letters, 2012). No measured shift was compared for Tm.", "limits": "There is no silicon channel, gate metal or fixed charge, and the layer was put at the interface by hand. The potentials have no explicit long-range electrostatics. PET-MAD's energies favour large dipoles more than r²SCAN's do, so it probably exaggerates differences between layers. The slab's free faces can set its gap. The melt's height is fixed by an assumed volume for each oxide, which the added thickness mostly repeats.", "note": "This is one small glass. Its step scatters from glass to glass by 0.6 to 1.2 V, depending on the layer, so only the mean of many is a prediction. A state's shares are of its weight inside VASP's PAW spheres, and another division would give other shares.", "caution": "Some of these results are doubtful; see the notes after them.", "zero_of_the_shifts": "The blank only adds HfO₂ to HfO₂, which should shift nothing, yet its vacuum step lies 0.26 ± 0.05 V from that of the stack with no layer, for an unknown cause. So the zero of these shifts is unsure by about that much, and those from the blank were mostly more negative than the measured ones.", "threshold_shift_of_all_cells_V": {"mean": -0.281, "standard_error": 0.082, "cells": 128, "mean_from_the_stack_with_no_layer": -0.016}, "r2SCAN": {"vacuum_step_hafnia_less_silica_eV": -0.714, "slab_gap_eV": 4.172, "highest_filled_state_shares": {"O": 0.94, "Si": 0.0, "Hf": 0.06, "Gd": 0.0, "Tm": 0.0}, "lowest_empty_state_shares": {"O": 0.16, "Si": 0.0, "Hf": 0.82, "Gd": 0.02, "Tm": 0.0}, "threshold_shift_V": -1.214, "largest_force_left_eV_per_angstrom": 0.099, "dopants": {"Gd": {"effective_coordination_number": 5.36, "oxygen_bond_angstrom": 2.301, "share_of_its_oxygens_on_Si": 0.33, "share_of_its_oxygens_on_Hf": 0.67}, "Tm": {"effective_coordination_number": 5.3, "oxygen_bond_angstrom": 2.211, "share_of_its_oxygens_on_Si": 0.43, "share_of_its_oxygens_on_Hf": 0.67}}, "Si_O_Si_bridges": 42, "oxygens_on_one_Si": 12, "O_O_bonds": 0}, "structure_from_the_learned_potentials": {"cell_angstrom": [10.5, 10.5, 29.0], "elements": "O O O O Si O O Si Si Si O O Si O O O O Si Si O O O O O Si Si O Si O O O O O Si Si Si O Si Si Si Si O O O O O O Si O O O O O O O O O O Si Si Si O O Si O O Si O O O Si O O O O O Hf O O Hf O O O O Hf O O O O O O O Hf O Hf O Hf O O Hf O O Hf Hf Hf Hf O Hf Hf O O Hf O O Hf O O O O O O Hf Hf O Hf O O O O O Hf Hf Hf O O Hf O Hf O O Hf O O O O O Gd Tm O O O O Gd Tm Gd O Tm O Gd Tm O O O O", "tags": "10110100000110001001000101100101011111111000110110010101111011101001000121111222212212211111221112221112111221121212212121112112121222221221122211111111111111111111", "positions_angstrom": [[0.213, 5.452, 10.436], [8.428, 9.501, 7.413], [1.14, 2.508, 9.685], [1.216, 7.258, 14.929], [6.46, 1.243, 5.937], [7.887, 7.688, 12.038], [7.334, 5.438, 5.654], [0.918, 10.482, 6.451], [5.293, 10.36, 8.182], [8.407, 6.592, 6.112], [3.147, 2.494, 6.02], [8.525, 7.462, 14.631], [6.694, 8.293, 11.171], [2.041, 4.934, 5.99], [6.105, 4.55, 7.904], [6.341, 0.931, 7.529], [5.119, 0.032, 9.781], [0.314, 2.493, 8.264], [7.405, 8.448, 8.109], [1.658, 9.985, 10.329], [0.814, 1.424, 7.174], [8.409, 8.034, 5.282], [5.873, 8.886, 7.72], [3.527, 2.021, 13.852], [0.693, 5.272, 6.858], [6.058, 0.566, 10.983], [5.678, 1.674, 12.128], [3.574, 0.929, 6.065], [9.287, 2.164, 8.657], [4.931, 5.358, 10.059], [3.861, 0.274, 7.541], [3.534, 9.908, 12.238], [2.281, 0.068, 5.553], [0.565, 9.41, 9.269], [1.304, 8.845, 14.544], [9.808, 4.796, 11.612], [3.993, 5.688, 12.464], [1.133, 6.526, 9.666], [8.956, 1.108, 9.857], [8.211, 6.668, 13.283], [2.004, 10.182, 11.93], [7.872, 6.982, 7.604], [10.147, 10.115, 5.503], [5.003, 0.852, 5.267], [6.36, 9.737, 11.912], [0.32, 7.906, 9.762], [0.218, 3.897, 7.523], [5.097, 2.088, 13.681], [1.648, 1.326, 12.091], [9.927, 5.966, 6.087], [1.153, 6.205, 8.086], [5.219, 7.592, 11.138], [7.592, 0.254, 5.277], [1.063, 9.261, 12.947], [3.555, 4.084, 8.031], [7.415, 1.037, 10.246], [2.645, 6.675, 10.326], [5.357, 2.96, 9.91], [0.643, 2.226, 11.217], [6.264, 4.364, 6.272], [4.102, 6.392, 11.016], [9.688, 10.219, 9.5], [9.549, 5.798, 12.85], [4.898, 4.13, 8.944], [9.68, 1.579, 11.227], [6.743, 2.852, 5.822], [3.355, 4.049, 6.405], [0.463, 3.619, 12.113], [0.94, 9.397, 7.655], [4.732, 4.597, 5.717], [8.635, 9.6, 5.804], [7.364, 8.497, 9.718], [4.594, 9.515, 21.918], [4.702, 7.52, 14.749], [8.57, 7.911, 20.156], [3.728, 4.679, 19.897], [5.096, 5.574, 14.23], [7.362, 0.768, 23.677], [2.065, 9.513, 21.711], [0.822, 2.515, 23.3], [7.362, 7.771, 23.689], [0.39, 6.953, 19.269], [7.362, 4.264, 23.684], [4.919, 4.269, 23.726], [1.993, 1.912, 19.432], [4.919, 7.763, 23.728], [4.598, 2.517, 21.913], [5.848, 8.093, 19.002], [5.623, 3.318, 16.997], [6.977, 5.608, 18.792], [8.962, 4.356, 20.128], [5.859, 0.147, 18.637], [6.067, 2.516, 23.306], [9.841, 9.514, 21.92], [3.792, 4.171, 17.151], [3.536, 4.56, 15.232], [7.352, 4.487, 16.922], [4.92, 0.768, 23.728], [7.314, 6.024, 21.728], [6.066, 9.515, 23.309], [9.225, 5.753, 17.326], [0.293, 9.539, 15.627], [7.374, 9.563, 19.456], [0.817, 6.016, 23.302], [9.633, 2.401, 16.048], [8.929, 6.116, 19.313], [0.46, 4.284, 15.438], [3.479, 7.765, 22.197], [6.062, 6.016, 23.309], [2.004, 10.124, 18.504], [8.138, 2.686, 17.736], [8.726, 7.767, 22.211], [3.564, 0.819, 20.104], [7.312, 9.517, 21.724], [1.847, 5.585, 19.574], [4.596, 6.017, 21.909], [10.175, 4.269, 23.731], [6.232, 5.864, 15.925], [2.116, 7.769, 23.675], [4.501, 6.047, 17.834], [9.842, 6.019, 21.916], [0.512, 5.956, 16.287], [4.004, 9.537, 19.095], [3.971, 9.0, 17.214], [3.482, 4.267, 22.194], [6.524, 9.23, 16.175], [5.673, 3.594, 13.624], [2.069, 2.518, 21.711], [3.546, 7.646, 20.04], [2.116, 4.262, 23.669], [5.385, 7.711, 16.703], [3.484, 0.766, 22.195], [8.73, 4.268, 22.209], [10.176, 0.767, 23.729], [9.845, 2.519, 21.917], [0.821, 9.513, 23.301], [1.072, 3.805, 19.591], [8.733, 0.767, 22.206], [2.116, 0.763, 23.665], [5.661, 1.01, 14.754], [5.216, 6.218, 19.662], [2.066, 6.022, 21.716], [10.173, 7.764, 23.733], [7.318, 2.521, 21.722], [0.758, 1.77, 14.981], [0.483, 0.959, 20.173], [0.158, 9.419, 19.577], [8.67, 9.222, 15.906], [8.492, 0.59, 20.089], [2.935, 2.397, 17.57], [6.851, 5.736, 13.142], [8.423, 0.835, 15.774], [1.87, 0.548, 16.448], [6.404, 3.939, 11.555], [4.666, 9.573, 13.991], [0.262, 1.842, 17.692], [9.462, 2.398, 19.43], [1.988, 5.441, 17.525], [1.849, 3.311, 14.012], [6.533, 1.206, 16.799], [2.702, 9.614, 14.911], [8.306, 3.771, 15.396], [8.429, 4.142, 11.148], [8.825, 9.315, 18.057]]}, "structure_after_r2SCAN": {"cell_angstrom": [10.5, 10.5, 29.0], "elements": "O O O O Si O O Si Si Si O O Si O O O O Si Si O O O O O Si Si O Si O O O O O Si Si Si O Si Si Si Si O O O O O O Si O O O O O O O O O O Si Si Si O O Si O O Si O O O Si O O O O O Hf O O Hf O O O O Hf O O O O O O O Hf O Hf O Hf O O Hf O O Hf Hf Hf Hf O Hf Hf O O Hf O O Hf O O O O O O Hf Hf O Hf O O O O O Hf Hf Hf O O Hf O Hf O O Hf O O O O O Gd Tm O O O O Gd Tm Gd O Tm O Gd Tm O O O O", "tags": "10110100000110001001000101100101011111111000110110010101111011101001000121111222212212211111221112221112111221121212212121112112121222221221122211111111111111111111", "positions_angstrom": [[0.337, 5.448, 10.412], [8.428, 9.501, 7.413], [1.174, 2.507, 9.65], [1.361, 7.242, 14.76], [6.46, 1.243, 5.937], [7.964, 7.685, 12.013], [7.334, 5.438, 5.654], [0.918, 10.482, 6.451], [5.293, 10.36, 8.182], [8.407, 6.592, 6.112], [3.147, 2.494, 6.02], [8.626, 7.38, 14.548], [6.756, 8.278, 11.166], [2.041, 4.934, 5.99], [6.105, 4.55, 7.904], [6.341, 0.931, 7.529], [5.165, 0.016, 9.773], [0.314, 2.493, 8.264], [7.405, 8.448, 8.109], [1.725, 10.036, 10.223], [0.814, 1.424, 7.174], [8.409, 8.034, 5.282], [5.873, 8.886, 7.72], [3.583, 1.911, 14.056], [0.693, 5.272, 6.858], [6.067, 0.557, 10.988], [5.613, 1.632, 12.118], [3.574, 0.929, 6.065], [9.287, 2.164, 8.657], [4.957, 5.374, 10.025], [3.861, 0.274, 7.541], [3.696, 9.945, 12.081], [2.281, 0.068, 5.553], [0.572, 9.423, 9.261], [1.465, 8.822, 14.361], [9.913, 4.762, 11.537], [3.949, 5.693, 12.41], [1.192, 6.565, 9.65], [8.981, 1.118, 9.88], [8.296, 6.601, 13.198], [2.161, 10.203, 11.803], [7.872, 6.982, 7.604], [10.147, 10.115, 5.503], [5.003, 0.852, 5.267], [6.456, 9.733, 11.891], [0.353, 7.925, 9.778], [0.218, 3.897, 7.523], [5.124, 2.09, 13.681], [1.823, 1.347, 12.001], [9.927, 5.966, 6.087], [1.153, 6.205, 8.086], [5.281, 7.583, 11.163], [7.592, 0.254, 5.277], [1.215, 9.241, 12.77], [3.555, 4.084, 8.031], [7.44, 1.117, 10.317], [2.715, 6.751, 10.253], [5.334, 2.951, 9.904], [0.733, 2.197, 11.19], [6.264, 4.364, 6.272], [4.138, 6.41, 10.98], [9.683, 10.217, 9.498], [9.637, 5.763, 12.762], [4.898, 4.13, 8.944], [9.778, 1.533, 11.233], [6.743, 2.852, 5.822], [3.355, 4.049, 6.405], [0.552, 3.604, 12.044], [0.94, 9.397, 7.655], [4.732, 4.597, 5.717], [8.635, 9.6, 5.804], [7.394, 8.496, 9.709], [4.77, 9.565, 21.609], [4.83, 7.519, 14.59], [8.783, 7.967, 19.862], [3.898, 4.716, 19.588], [5.178, 5.596, 14.087], [7.539, 0.818, 23.368], [2.241, 9.563, 21.402], [0.999, 2.565, 22.991], [7.538, 7.821, 23.38], [0.546, 6.918, 18.81], [7.538, 4.314, 23.374], [5.095, 4.319, 23.417], [2.187, 1.946, 19.144], [5.095, 7.813, 23.42], [4.774, 2.567, 21.604], [6.036, 8.143, 18.78], [5.828, 3.375, 16.81], [7.14, 5.702, 18.513], [9.116, 4.411, 19.846], [6.037, 0.173, 18.404], [6.244, 2.566, 22.997], [10.017, 9.564, 21.611], [4.014, 4.22, 17.018], [3.698, 4.605, 15.108], [7.555, 4.544, 16.657], [5.097, 0.818, 23.42], [7.49, 6.074, 21.419], [6.242, 9.565, 23.0], [9.356, 5.727, 17.08], [0.462, 9.57, 15.407], [7.546, 9.591, 19.205], [0.994, 6.066, 22.993], [9.798, 2.46, 15.791], [9.071, 6.159, 19.041], [0.606, 4.341, 15.308], [3.656, 7.815, 21.888], [6.238, 6.066, 23.0], [2.223, 10.228, 18.206], [8.339, 2.768, 17.476], [8.903, 7.817, 21.902], [3.758, 0.875, 19.824], [7.488, 9.567, 21.415], [2.006, 5.609, 19.3], [4.773, 6.067, 21.6], [10.351, 4.319, 23.422], [6.376, 5.877, 15.707], [2.292, 7.819, 23.366], [4.684, 6.131, 17.608], [10.019, 6.069, 21.607], [0.683, 6.004, 16.177], [4.179, 9.594, 18.828], [4.19, 9.036, 16.969], [3.659, 4.317, 21.885], [6.674, 9.241, 15.849], [5.638, 3.602, 13.502], [2.245, 2.568, 21.402], [3.72, 7.702, 19.757], [2.292, 4.312, 23.36], [5.59, 7.733, 16.488], [3.661, 0.816, 21.886], [8.907, 4.318, 21.9], [10.352, 0.817, 23.42], [10.021, 2.569, 21.608], [0.997, 9.563, 22.992], [1.24, 3.837, 19.32], [8.909, 0.817, 21.897], [2.292, 0.813, 23.356], [5.856, 1.069, 14.684], [5.394, 6.286, 19.411], [2.243, 6.072, 21.407], [10.35, 7.814, 23.424], [7.494, 2.571, 21.413], [0.87, 1.862, 14.697], [0.686, 1.02, 19.921], [0.314, 9.528, 19.238], [8.829, 9.279, 15.629], [8.714, 0.61, 19.779], [3.135, 2.468, 17.343], [6.942, 5.661, 12.979], [8.602, 0.898, 15.541], [2.121, 0.682, 16.1], [6.538, 3.853, 11.491], [4.879, 9.586, 13.884], [0.448, 1.882, 17.424], [9.673, 2.465, 19.156], [2.22, 5.444, 17.293], [2.036, 3.47, 13.86], [6.763, 1.309, 16.647], [2.869, 9.564, 14.707], [8.438, 3.798, 15.11], [8.558, 4.092, 11.032], [8.932, 9.362, 17.757]]}, "notes_on_the_results": {"known_limit": "Where our DFT code holds a lanthanide's 4f shell in the core, it uses pslibrary's PAW files with an added f projector. That projector was set by agreement with VASP, so a repeat in VASP isn't wholly independent. "}, "run_times": ["melt and quench of 2 cells with the learned potential PET-MAD, 64 runs (164 atoms): 3,252 to 5,712 s each on 4 vCPUs (AMD EPYC, Intel Xeon).", "r²SCAN relaxation in VASP, 128 runs (164 atoms): 1,380 to 11,804 s each on 16 vCPUs (AMD EPYC, Intel Xeon).", "HSE06 single point in VASP, 4 runs (164 atoms): 1,364 to 2,276 s each on 16 vCPUs (AMD EPYC)."]}